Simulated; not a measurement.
{"formula": "Sc8CN3S3", "space_group": "R-3m", "property": "electric field gradients and quadrupole couplings", "method": {"name": "r²SCAN", "program": "dft", "known_error": "In our tests on 74 crystals, 83 quadrupole couplings of various elements lay typically 10% from the measured ones, and within 25% four times in five, though small ones can be far off."}, "notes": ["The gradients are for atoms at rest. Vzz is the tensor's principal value of largest size. A coupling is the size of eQVzz/h, for the isotope's tabulated quadrupole moment Q (Stone, IAEA, INDC(NDS)-0833, 2021). A site's number counts its element's sites in the structure's order."], "caution": "Some of these results are doubtful; see the notes after them.", "values": {"sites": {"Sc1": {"Vzz_1e21_V_per_m2": 0.39, "asymmetry": 0.0, "Vzz_axis": "along c", "isotope": "45Sc", "quadrupole_coupling_size_MHz": 2.05, "highest_NQR_line_MHz": 0.44}, "Sc2": {"Vzz_1e21_V_per_m2": 0.88, "asymmetry": 0.99, "isotope": "45Sc", "quadrupole_coupling_size_MHz": 4.67, "highest_NQR_line_MHz": 0.894}, "C": {"Vzz_1e21_V_per_m2": 0.22, "asymmetry": 0.0}, "N": {"Vzz_1e21_V_per_m2": 0.33, "asymmetry": 0.73, "isotope": "14N", "quadrupole_coupling_size_MHz": 0.163, "highest_NQR_line_MHz": 0.152}, "S": {"Vzz_1e21_V_per_m2": -2.05, "asymmetry": 0.51, "isotope": "33S", "quadrupole_coupling_size_MHz": 3.45, "highest_NQR_line_MHz": 1.8}}}, "structure": {"cell": {"a": 6.708, "c": 17.375}, "sites": [["Sc", "6c", 0, 0, 0.2665], ["Sc", "18h", 0.1658, 0.8342, 0.597], ["C", "3a", 0, 0, 0], ["N", "9e", 0.5, 0, 0], ["S", "9d", 0.5, 0, 0.5]], "relaxed_in": "r²SCAN", "starting_structure": "a calculated one from the Alexandria database"}, "ground_state": {"method": "r²SCAN", "program": "dft", "energy_above_hull_meV_per_atom": 39, "magnetic_order": "none"}, "notes_on_the_results": {"notes": ["At C, N and S, a coarser mesh of k-points may change the gradient by up to a quarter, or by 0.04 × 10²¹ V/m² where it is small.", "Where the asymmetry is near 1, Vzz's sign and axis say little."]}, "run_times": {"this_property": ["r²SCAN single point with electric field gradients, 2 runs (15 atoms): 7 s (432 k-points) and 12 s (1,024 k-points) on 16 vCPUs (AMD EPYC)."]}}